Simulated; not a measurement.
{"formula": "ZnP2S6", "space_group": "C2/c", "property": "point defect", "of": {"defect": "Zn vacancy"}, "method": {"name": "HSE06 supercell at one k-point, with the atoms held where r²SCAN left them after a search in PBEsol, and corrected for its size", "program": "VASP 6.6.1, with our DFT code for the band gap and the permittivities, and pydefect 0.10.1 for the correction"}, "notes": ["Charges from +2 to −2 were calculated, in a supercell of 54 atoms whose images lie 11.2 Å apart. There, at one mean-value k-point, away from Γ, VASP relaxed 34 defect structures with PBEsol, and then, with r²SCAN, the best at each charge that the defect held. A relaxation stops, often at its first step in the second functional, once it is predicted to gain under 4 meV more in the first or 8 meV in the second, and that gain is counted. One that runs out of steps may have up to 50 meV left. The size correction (after Kumagai and Oba) uses a static permittivity of 7.5 to 10.8 by axis.", "VASP then ran HSE06 on six of the defect's structures and on the perfect cell, with the atoms held. Those are the states that were stable in r²SCAN or might become so, and the hybrid hasn't tested any other charge. The valence-band top is the perfect cell's highest level, moved by r²SCAN's step from its k-point to the true top, and the gap of 3.0 eV is HSE06's by our DFT code.", "Only the nearest neighbours are listed, so longer bonds may be left out.", "The remaining notes are on the crystal's structure and ground state.", "The gap in r²SCAN is typically 20 to 30% too narrow, by our tests."], "caution": "Some of these results are doubtful; see the notes after them.", "values": {"host_band_gap_eV": 3.04, "stable_charges": [2, 0, -2], "transition_levels": [{"charges": "+2/0", "above_valence_band_eV": null, "below_conduction_band_eV": null}, {"charges": "0/-2", "above_valence_band_eV": 1.28, "below_conduction_band_eV": 1.76}]}, "structure": {"cell": {"a": 12.508, "b": 12.54, "c": 5.671, "beta": 116.63}, "sites": [["Zn", "4e", 0, 0.2132, 0.25], ["P", "8f", 0.219, 0.4152, 0.3005], ["S", "8f", 0.1067, 0.0864, 0.5923], ["S", "8f", 0.1299, 0.2854, 0.1034], ["S", "8f", 0.1515, 0.44, 0.5793]], "relaxed_in": "r²SCAN", "starting_structure": "a calculated one from the Alexandria database"}, "ground_state": {"method": "r²SCAN", "program": "our DFT code", "energy_above_hull_meV_per_atom": 45, "magnetic_order": "none"}, "notes_on_the_results": {"notes": ["A hybrid can put a charge's structures and spins in another order than r²SCAN does, and tends to favour bonds between anions. So any other one that r²SCAN had relaxed was to be repeated too, if by r²SCAN's differences of energy it would come within 0.2 eV of being stable in HSE06, or within 0.8 eV where it has more such bonds than r²SCAN's choice. That added two runs, at a charge of +1 and 0, but none of them changes the stable states.", "As the Fermi level rises through the gap, the defect's charge goes from +2 to 0, then −2. (0/−2) lies 1.28 eV above the valence-band top and 1.76 eV below the conduction-band bottom. It takes more than one electron at once (negative U), and there the charge −1 lies 0.36 eV higher.", "At a charge of −2, its 4 nearest S (at first 2.32 to 2.40 Å away) move about 0.05 Å inwards. At a charge of 0, one S atom nearby moves 1.3 Å towards the site, and then has 1 S at 2.02 Å and 1 P at 2.18 Å. At a charge of +2, one S atom nearby moves 2.2 Å, into the empty site, and then has 2 S at 2.03 to 2.08 Å.", "At a charge of +2 at least one starting structure didn't settle, or rearranged the whole cell, and is left out. At a charge of 0 or above, the vacancy's holes can bond the anions around it in many ways. So further starting structures brought those anions together, or moved one towards the empty site. The most promising new structures, if any, were also relaxed in r²SCAN, and count where it finds them clearly lower. A still lower one isn't ruled out.", "HSE06 often makes so wide a gap too narrow, by a few tenths of an eV or, in the widest, by over 2 eV, so levels may lie further from one edge or both than is given, and one just inside the true gap may be missed.", "At one or more charges, the potentials at the distant atoms, on which the correction for the supercell's size is aligned, disagree among themselves. So that correction is unusually uncertain there, and the values that it's likeliest to spoil aren't given."], "on_the_method": {"known_error": "This sort of defect wasn't checked systematically, but donors' levels deeper than 0.1 eV were 0.3 eV from measured ones on average, and anion vacancies' 0.5 eV."}}, "run_times": {"this_property": ["Our DFT code, r²SCAN single point (18 atoms, 24 k-points): 16 s on 4 vCPUs (Intel Xeon).", "Our DFT code, HSE06 single point with band energies (18 atoms, 24 k-points, bands at 3 k-points): 69 s on 16 vCPUs (AMD EPYC).", "Our DFT code, r²SCAN single point with band energies (18 atoms, 45 k-points, bands at 4 k-points): 18 s on 4 vCPUs (Intel Xeon).", "Our DFT code, r²SCAN DFPT Γ-point phonons, permittivity and Born charges with their ground state (18 atoms, 45 k-points, further k-points of its own for the field's response): 35 s on 16 vCPUs (AMD EPYC).", "pydefect, finite-size charge corrections, 42 runs: 2 to 4 s each on 4 vCPUs, summing to 92 s.", "Its runs, timed or not, include those on the perfect crystal, and the semilocal search for the defect's structures."]}}